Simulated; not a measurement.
{"formula": "Pt9SnSb2", "space_group": "P2/m", "property": "electric field gradients and quadrupole couplings", "method": {"name": "r²SCAN", "program": "dft", "known_error": "These runs use's own PAW data, which differ from the ground state's."}, "notes": ["The gradients are for atoms at rest. Vzz is the tensor's principal value of largest size. A coupling is the size of eQVzz/h, for the isotope's tabulated quadrupole moment Q (Stone, IAEA, INDC(NDS)-0833, 2021). A site's number counts its element's sites in the structure's order.", "Spin–orbit coupling is left out, which can move the gradients at and beside Pt, Sn and Sb. In our tests it moved some heavy elements' by next to nothing, and Bi's in Bi₂Se₃ by over half."], "caution": "Some of these results are doubtful; see the notes after them.", "structure": {"cell": {"a": 4.082, "b": 3.906, "c": 12.618, "beta": 94.13}, "sites": [["Pt", "1a", 0, 0, 0], ["Pt", "1e", 0.5, 0.5, 0], ["Pt", "1f", 0, 0.5, 0.5], ["Pt", "2m", 0.0374, 0, 0.6583], ["Pt", "2n", 0.0764, 0.5, 0.821], ["Pt", "2n", 0.4537, 0.5, 0.3361], ["Sn", "1g", 0.5, 0, 0.5], ["Sb", "2m", 0.4518, 0, 0.166]], "relaxed_in": "r²SCAN", "starting_structure": "a calculated one from the Alexandria database"}, "values": {"sites": {"Pt1": {"Vzz_1e21_V_per_m2": 13.8, "asymmetry": 0.89, "Vzz_axis": "at 14° to its shortest bond (to Sb)"}, "Pt2": {"Vzz_1e21_V_per_m2": -22.1, "asymmetry": 0.09, "Vzz_axis": "at 30° to its shortest bond (to Pt)"}, "Pt3": {"Vzz_1e21_V_per_m2": -16.3, "asymmetry": 0.52, "Vzz_axis": "along c"}, "Pt4": {"Vzz_1e21_V_per_m2": -17.3, "asymmetry": 0.11, "Vzz_axis": "along b"}, "Pt5": {"Vzz_1e21_V_per_m2": -21.3, "asymmetry": 0.1, "Vzz_axis": "at 26° to its shortest bond (to Pt)"}, "Pt6": {"Vzz_1e21_V_per_m2": -17.4, "asymmetry": 0.14, "Vzz_axis": "along a"}, "Sn": {"Vzz_1e21_V_per_m2": -1.15, "asymmetry": 0.41}, "Sb": {"Vzz_1e21_V_per_m2": 4.25, "asymmetry": 0.84, "isotope": "121Sb", "quadrupole_coupling_size_MHz": 55.7, "highest_NQR_line_MHz": 15.1}}}, "ground_state": {"method": "r²SCAN", "program": "dft", "energy_above_hull_meV_per_atom": 106, "magnetic_order": "none"}, "notes_on_the_results": {"notes": ["By Löwdin's projections in the DFT code, Pt2's d orbitals hold 9.08 electrons, and dxy + dx²−y² − (dxz + dyz)/2 − dz² is +0.01, with z along the axis of Vzz; Pt5's d orbitals hold 9.09 electrons, and dxy + dx²−y² − (dxz + dyz)/2 − dz² is −0.02, with z along the axis of Vzz; Pt6's d orbitals hold 9.09 electrons, and dxy + dx²−y² − (dxz + dyz)/2 − dz² is +0.01, with z along the axis of Vzz. These counts move charge from anions to cations, so they compare only between sites with like neighbours, and to about 0.03 electron. A positive imbalance makes Vzz more positive, but uneven p orbitals, which aren't counted, often outweigh it.", "The gradient at Pt1, Pt2, Pt3, Pt4, Pt5 and Pt6 is what is left of large parts that cancel.", "At Sn and Sb, a coarser mesh of k-points may change the gradient by up to a quarter, or by 0.04 × 10²¹ V/m² where it is small.", "We haven't compared a gradient at Pt1, Pt2, Pt3, Pt4, Pt5 and Pt6 with measurement, so the known error doesn't cover it.", "Where the asymmetry is near 1, Vzz's sign and axis say little.", "The remaining notes are on the crystal's structure and ground state.", "Started from a learned potential's guess instead, DFT relaxes the crystal into another form, with space group P2/m and 16.86 Å³ per atom, which is 15 meV per atom lower, and which the energy above the hull doesn't count."]}, "run_times": {"this_property": ["r²SCAN single point with electric field gradients (12 atoms, 936 k-points): 1.9 min on 16 vCPUs (Intel Xeon).", "r²SCAN single point with electric field gradients on a coarser k-mesh as a check (12 atoms, 432 k-points): 71 s on 4 vCPUs (Intel Xeon).", "r²SCAN single point (12 atoms, 432 k-points): 33 s on 16 vCPUs (Intel Xeon).", "Together these used 45 vCPU-minutes."]}}